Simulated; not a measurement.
{"formula": "YSbS3", "space_group": "P2_1/m", "property": "point defect", "of": {"defect": "Y on Sb's site"}, "method": {"name": "HSE06 supercell at one k-point, with the atoms held where r²SCAN+rVV10 left them after a search in PBEsol, and corrected for its size", "program": "VASP 6.6.1, with our DFT code for the band gap and the permittivities, and pydefect 0.10.1 for the correction"}, "notes": ["Charges from +2 to −2 were calculated, in a supercell of 50 atoms whose images lie 11.0 Å apart. There, at one mean-value k-point, away from Γ, VASP relaxed 16 defect structures with PBEsol, and then, with r²SCAN+rVV10, the best at each charge that the defect held. A relaxation stops, often at its first step in the second functional, once it is predicted to gain under 4 meV more in the first or 8 meV in the second, and that gain is counted. One that runs out of steps may have up to 50 meV left. The size correction (after Kumagai and Oba) uses a static permittivity of 14 to 41 by axis.", "An electron that might trap itself beside it wasn't sought. Only the nearest neighbours are listed, so longer bonds may be left out.", "The remaining notes are on the crystal's structure and ground state.", "Without spin–orbit coupling, a narrow gap in r²SCAN+rVV10 of a compound of Sb, Te, Hg or Tl can be too wide as well as too narrow."], "caution": "The crystal's structure or ground state is in some doubt; see the notes after the results.", "values": {"host_band_gap_eV": 1.38, "stable_charges": [0], "transition_levels": []}, "structure": {"cell": {"a": 7.529, "b": 3.992, "c": 7.664, "beta": 94.54}, "sites": [["Y", "2e", 0.0853, 0.25, 0.241], ["Sb", "2e", 0.4096, 0.25, 0.8234], ["S", "2e", 0.1298, 0.25, 0.6258], ["S", "2e", 0.462, 0.25, 0.3345], ["S", "2e", 0.8115, 0.25, 0.9727]], "relaxed_in": "r²SCAN+rVV10", "starting_structure": "a calculated one from the Alexandria database"}, "ground_state": {"method": "r²SCAN+rVV10", "program": "our DFT code", "energy_above_hull_meV_per_atom": 32, "magnetic_order": "none"}, "notes_on_the_results": {"notes": ["VASP then ran HSE06 on one of the defect's structures and on the perfect cell, with the atoms held. Those are the states that were stable in r²SCAN or might become so, and the hybrid hasn't tested any other charge. The valence-band top is the perfect cell's highest level, moved by r²SCAN's step from its k-point to the true top, and the gap of 1.4 eV is HSE06's by our DFT code. These values leave out spin–orbit coupling, which narrows the ground state's gap by 0.02 eV.", "The defect is neutral at every Fermi level, with no level found in the gap. No positive state was found to be stable in the gap. No negative state was found to be stable in the gap.", "Counting from the valence-band top, the study from r²SCAN+rVV10's energies, in the same gap, has no level in the gap.", "At a charge of 0, it has 7 S at 2.77 to 3.06 Å and 2 Sb at 3.33 to 3.37 Å, where Sb had 3 S at 2.49 to 2.56 Å and 1 Sb at 3.55 Å, and lies 0.5 Å off the site.", "The remaining notes are on the crystal's structure and ground state.", "The crystal's relaxation moved far from the starting structure.", "The crystal's strongest bonds, judged by their lengths, formed layers before its relaxation, and now form a three-dimensional network."], "on_the_method": {"known_error": "This sort of defect wasn't checked systematically, but donors' levels deeper than 0.1 eV were 0.3 eV from measured ones on average, and anion vacancies' 0.5 eV."}}, "run_times": {"this_property": ["Our DFT code, r²SCAN single point, 2 runs (10 atoms): 9 s (40 k-points) and 15 s (168 k-points) on 4 vCPUs (AMD EPYC).", "Our DFT code, r²SCAN single point with band energies (10 atoms, 40 k-points, bands at 93 k-points): 6 s on 16 vCPUs (AMD EPYC).", "Our DFT code, r²SCAN single point with band energies (10 atoms, 40 k-points, bands at 11 k-points): 7 s on 4 vCPUs (AMD EPYC).", "Our DFT code, HSE06 single point with band energies (10 atoms, 72 k-points, bands at 1 k-point): 77 s on 16 vCPUs (Intel Xeon).", "Our DFT code, r²SCAN single point with band energies (10 atoms, 96 k-points, bands at 4 k-points): 10 s on 4 vCPUs (Intel Xeon).", "Our DFT code, r²SCAN DFPT Γ-point phonons, permittivity and Born charges with their ground state (10 atoms, 90 k-points, further k-points of its own for the field's response): 66 s on 16 vCPUs (Intel Xeon).", "pydefect, finite-size charge corrections, 15 runs: 2 to 3 s each on 4 vCPUs (Intel Xeon), summing to 31 s.", "Its runs, timed or not, include those on the perfect crystal, and the semilocal search for the defect's structures."]}}